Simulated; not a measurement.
{"formula": "YPO4", "space_group": "I4_1/amd", "property": "a U for most anions' p and metals' d shells, and the gap", "method": {"name": "ACBN0, starting from the crystal as relaxed in r²SCAN", "program": "Octopus 16.4; Quantum ESPRESSO 7.5", "run_in": "PBEsol+U by ACBN0", "as_run": ["Octopus calculated a U, less its J, for each shell below, from its own orbitals and occupations by ACBN0, self-consistently in PBEsol, without spin or spin–orbit coupling and with no atom moved."], "by_quantity": ["band gap: PBEsol with ACBN0's U's"], "in_general": "ACBN0 gives most anions' p shells and most metals' filled or filling d shells a U, from their Hartree–Fock energy, self-consistently in PBEsol without spin–orbit coupling. Its orbitals aren't orthogonalised, which can change gaps by 1 eV. A magnet starts from its ground state's order, and its orbitals' states aren't searched. On 67 crystals, four magnetic, our tests missed measured gaps by 0.5 eV on average, and by up to 2.4. Octopus calculates the U's and the bands, and Quantum ESPRESSO checks the gap with the same U's. Our own scripts read the gaps from them."}, "notes": ["Octopus calculated a U, less its J, for each shell below, from its own orbitals and occupations by ACBN0, self-consistently in PBEsol, without spin or spin–orbit coupling and with no atom moved.", "The band edges were sought on the k-mesh, and at the ground state's own edges and nearest valleys."], "values": {"band_gap_by_ACBN0_in_eV": 8.4, "mean_U_of_the_most_electronegative_anion's_p_shell_by_ACBN0_in_eV": 7.8}, "structure": {"origin_choice": 2, "cell": {"a": 6.904, "c": 6.026}, "sites": [["Y", "4a", 0, 0.75, 0.125], ["P", "4b", 0, 0.25, 0.375], ["O", "16h", 0, 0.0754, 0.2157]], "relaxed_in": "r²SCAN", "starting_structure": "a measured one from the Crystallography Open Database"}, "notes_on_the_results": {"notes": ["Hubbard U: Y 4d 0.16, O 2p 7.83 and P 3p 0.76 eV. No other shell gets one. A state counts towards a U by its share on that shell, so the U is smaller, often by half, where the shell's band mixes with another.", "Band gap: those U's give 8.40 eV (Quantum ESPRESSO, which checks it, gives 8.42 eV). It is indirect, and the least direct one is 8.65 eV. In plain PBEsol, on the same structure, the gap is 5.87 eV."]}, "run_times": {"this_calculation": ["Octopus, PBEsol ACBN0 self-consistent DFT+U ground state with a second run without U (12 atoms, 4×4×4 k-mesh, 34×34×34 real-space grid): 14 min on 16 vCPUs (AMD EPYC)."]}}